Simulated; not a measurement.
{"formula": "Y2Ga3Al3", "space_group": "R-3m", "property": "relaxed structure and formation energy", "method": {"name": "r²SCAN", "program": "dft", "known_error": "On alloys and other crystals with few anions or none in our tests, it missed measured formation enthalpies by 0.05 eV per atom and volumes by 1.5% on average. Its competing phases and elements may have used any of our builds. Put on one zero, their energies agreed within 0.13 meV per atom in nine of ten, but about one magnetic run in fifty ended in another state."}, "notes": ["A learned potential took the relaxation's first steps, and DFT finished it. No distortion of lower symmetry was looked for, except any that an order of spins or orbitals brings, so the crystal may be unstable against one.", "The hull is built from a list of measured and predicted phases of these elements, in the same method. Most of those were relaxed by a learned potential and then loosely by DFT, which in a few left the potential's cell as it was.", "In our tests the cohesive energies of 22 transition metals missed by 0.4 eV per atom on average, and a compound carries its elements' errors in proportion.", "The states at the Fermi level are averaged over about 0.1 eV.", "A label such as Y1 counts that element's sites, in the structure's order.", "The formation energy is relative to hcp Y (ferromagnetic in r²SCAN, unlike the real metal; the moments lower that metal by about 40 meV per Y atom), α-Ga and fcc Al."], "values": {"formation_energy_eV_per_atom": -0.494, "energy_above_hull_meV_per_atom": 58, "cohesive_energy_eV_per_atom": 3.94, "band_gap_eV": 0.0, "states_at_fermi_level_per_eV_per_atom": 0.31, "unenhanced_sommerfeld_coefficient_mJ_per_K2_per_mol_of_atoms": 0.72, "density_g_per_cm3": 5.03, "volume_Å3_per_atom": 19.3, "magnetic_order": "none", "dimensions_of_bonding": 3, "is_polar": false, "nearest_neighbours_Å": {"Al–Al": 2.68, "Ga–Al": 2.83, "Y–Ga": 2.99}, "neighbours": {"Y1": "3 Ga at 2.99 Å and 9 Al (3 at 3.02 and 6 at 3.11 Å) [anticuboctahedron]", "Y2": "9 Ga (3 at 2.99 and 6 at 3.10 Å) and 3 Al at 3.04 Å [cuboctahedron]", "Ga": "2 Al at 2.83 Å, 6 Ga (2 at 2.98, 2 at 3.08 and 2 at 3.12 Å) and 4 Y (2 at 2.99 and 2 at 3.10 Å) [cuboctahedron]", "Al": "4 Al (2 at 2.68 and 2 at 2.80 Å), 2 Ga at 2.83 Å and 4 Y (1 at 3.02, 1 at 3.04 and 2 at 3.11 Å)"}, "lowest_mixture_of_other_formulas": [{"formula": "YGa2", "space_group": "P6/mmm", "share_of_atoms": 0.562, "formation_energy_eV_per_atom": -0.773, "structure_is_from": "the Materials Project"}, {"formula": "YAl3", "space_group": "P6_3/mmc", "share_of_atoms": 0.25, "formation_energy_eV_per_atom": -0.468, "structure_is_from": "the Materials Project"}, {"formula": "Al", "share_of_atoms": 0.188}], "energy_above_that_mixture_meV_per_atom": 58}, "structure": {"cell": {"a": 6.202, "c": 27.81}, "sites": [["Y", "6c", 0, 0, 0.1286], ["Y", "6c", 0, 0, 0.2898], ["Ga", "18h", 0.1656, 0.8344, 0.6239], ["Al", "18h", 0.1438, 0.8562, 0.458]], "relaxed_in": "r²SCAN", "before_relaxation": {"source": "a calculated one, made by putting other elements into a structure from the Materials Project or the Crystallography Open Database and relaxing it with the learned potential PET-OMat", "space_group": "R-3m", "cell": {"a": 6.187, "c": 28.47}, "sites": [["Y", "6c", 0, 0, 0.1272], ["Y", "6c", 0, 0, 0.2905], ["Ga", "18h", 0.1623, 0.8377, 0.6231], ["Al", "18h", 0.148, 0.852, 0.4589]]}}, "notes_on_the_results": {"notes": ["Another structure of this formula, one from Alexandria in space group Pmmm, lies 14 meV per atom above the crystal.", "No lower state came from starting with parallel or opposed spins."]}, "run_times": {"relaxation_and_ground_state": ["The learned potential PET-MAD, first guess at the structure, which DFT may not use (16 atoms): 13 s on 4 vCPUs (Intel Xeon).", "r²SCAN single point, 8 runs (16 atoms): from 9 s (108 k-points, light settings) to 32 s (108 k-points, spin-polarised, light settings) on 4 vCPUs (AMD EPYC), summing to 2.5 min.", "r²SCAN single point, 3 runs: from 6 s to 10 s (both of those: 32 atoms, 64 k-points, spin-polarised, light settings) on 16 vCPUs (AMD EPYC), summing to 25 s.", "r²SCAN relaxation (16 atoms, 196 k-points, 5 steps): 8 s on 16 vCPUs (AMD EPYC).", "r²SCAN single point with band energies (16 atoms, 196 k-points, bands at 98 k-points): 11 s on 16 vCPUs (AMD EPYC).", "Together these used 23 vCPU-minutes."]}}